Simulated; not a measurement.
{"formula": "KZnMnBr5", "space_group": "C2/c", "property": "Bader charges", "method": {"name": "r²SCAN+U+rVV10 (U = 1.7 eV on Mn), with Bader's analysis of the density", "program": "our DFT code", "known_error": "In our tests on over 100 crystals, our DFT code's and VASP's mean charges of an element differed by 0.01 e in the median, and by about 0.3 e at most, in perchlorates, where our DFT code's match a calculation with all the electrons."}, "notes": ["Sites are numbered by element in the order of the structure's list, and are given only where an element's atoms differ by 0.05 e or more.", "A Bader charge is not an oxidation state: in a salt it's usually smaller, and in an alloy it also counts how the atoms share the space.", "Our own script averages the atoms' charges, and gives any maximum of the density on a bond between two like atoms of a non-metal or metalloid to those atoms.", "The remaining notes are on the crystal's structure and ground state.", "In our tests on five chlorides and bromides, the gap in r²SCAN with a U was up to 1.5 eV too narrow.", "r²SCAN+U+rVV10 can choose the wrong magnetic order, or give one to a crystal that really has none."], "values": {"mean_charges_e": {"K": 0.86, "Zn": 1.03, "Mn": 1.37, "Br": -0.65}, "charges_of_unlike_sites_e": {"Br1": -0.69, "Br2": -0.64, "Br3": -0.65}, "mean_basin_volumes_Å3": {"K": 22.2, "Zn": 13.8, "Mn": 12.5, "Br": 38.0}}, "structure": {"cell": {"a": 9.016, "b": 11.936, "c": 9.579, "beta": 112.19}, "sites": [["K", "4e", 0, 0.3506, 0.25], ["Zn", "4e", 0, 0.6852, 0.25], ["Mn", "4a", 0, 0, 0], ["Br", "4e", 0, 0.0799, 0.25], ["Br", "8f", 0.1225, 0.2047, 0.6134], ["Br", "8f", 0.1874, 0.4294, 0.9473]], "relaxed_in": "r²SCAN+U+rVV10 (U = 1.7 eV on Mn)", "starting_structure": "a calculated one from the Alexandria database"}, "ground_state": {"method": "r²SCAN+U+rVV10", "program": "our DFT code", "energy_above_hull_meV_per_atom": 24, "magnetic_order": "antiferromagnetic"}, "run_times": {"this_property": ["Our DFT code, r²SCAN+U+rVV10 single point with Bader charges (32 atoms, 48 k-points, spin-polarised): 2.2 min on 16 vCPUs (Intel Xeon)."]}}